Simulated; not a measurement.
{"formula": "MoGe", "space_group": "P2_13", "property": "plasma frequency and Fermi velocity", "method": {"name": "r²SCAN", "program": "The DFT code and BoltzTraP2 26.3.1", "known_error": "In our tests on 28 metals, its plasma frequencies missed the measured ones by 13% in the median and were mostly too high, most of all in the magnets Fe and FeSn, at 1.7 and 2.6 times the measured."}, "notes": ["BoltzTraP2 interpolated the bands from 119 irreducible k-points. The sums over the Fermi surface are at 300 K, without spin–orbit coupling. The plasma frequency is Drude's, unscreened. All electrons are taken to have one mean free path λ, which isn't calculated. Correlations that make electrons heavier are left out."], "structure": {"cell": {"a": 4.971}, "sites": [["Mo", "4a", 0.1138, 0.1138, 0.1138], ["Ge", "4a", 0.4028, 0.4028, 0.4028]], "relaxed_in": "r²SCAN", "starting_structure": "a calculated one from the Alexandria database"}, "values": {"plasma_frequency_eV": 3.65, "rms_fermi_velocity_1e5_m_per_s": 3.43, "resistivity_times_mean_free_path_1e-16_ohm_m2": 13.0}, "ground_state": {"method": "r²SCAN", "program": "dft", "energy_above_hull_meV_per_atom": 73, "magnetic_order": "none"}, "notes_on_the_results": {"notes": ["On their own k-mesh, these sums have 0.67 states per eV and atom at the Fermi level."]}, "run_times": {"this_property": ["r²SCAN single point with band energies, 2 runs (8 atoms, 432 k-points): 16 s (bands at 48 k-points) and 21 s (bands at 119 k-points) on 4 vCPUs (AMD EPYC).", "r²SCAN single point with band energies (8 atoms, 432 k-points, bands at 320 k-points): 16 s on 16 vCPUs (AMD EPYC).", "BoltzTraP2, band interpolation and Boltzmann transport, 2 runs (8 atoms, 7 bands): 3 s (48 irreducible k-points) and 3 s (119 irreducible k-points) on 4 vCPUs (Intel Xeon).", "Together these used 7.1 vCPU-minutes."]}}